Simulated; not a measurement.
{"material": "LaIr₅ on AlGaN₂(10-10)", "family": "contacts to nitride semiconductors", "design": {"semiconductor": "AlGaN2", "face": "(10-10)", "contact": "LaIr5"}, "name": "LaIr₅ on AlGaN₂(10-10)", "semiconductor": "AlGaN2", "semiconductor_face": "(10-10)", "contact": "LaIr5", "contact_structure": "relaxed from COD 1523280", "contact_space_group": "P6/mmm", "spin": "none, so any magnetic order is left out", "terminating_element": null, "segregated_element": null, "method": "Periodic cells of alternating semiconductor and contact, each with two interfaces and its own orientation of the contact, which takes the strain. The learned potential PET-MAD chose each cell's endings and arrangement. Our DFT code then relaxed all but the semiconductor's middle in r²SCAN (PAW, 480 eV). A barrier joins r²SCAN's Fermi level to the bulk's HSE06 band edges through the electrostatic potential in that middle, with spin–orbit coupling in the valence edge. It is the named face's, and the interface energy is the mean of that face's and the opposite one's. The interface energy is against the bulk semiconductor and the strained contact, whose strain energy is the learned potential's, at the chemical potentials given, which are in the middle of any range that is left free, and against the pure element for any added atoms. That with no reservoir has each cell at the potentials that favour it least, of those that the two crystals allow with the difference between the two mixed elements held as given. A relaxation has settled once its forces are under 0.12 eV/Å and the next step promises under 0.03 eV, or once they are under 0.35 eV/Å and two steps have gained under 0.03 eV.", "check_against_measurements": {"summary": "This method failed its comparison with measurements on such contacts. Against published electron barriers of 13 contacts on GaN and AlN, it was 1.16 eV off (root mean square), though studies of n-type and p-type layers differ by more than that among themselves. Within one study, the difference between two contacts was 1.00 eV off, which is worse than the 0.42 eV of predicting none. AlGaN₂, BN, most compounds and interface energies are unchecked. That comparison came before the search was made to favour stoichiometric faces, and a rerun of most of its cases was still worse than predicting none. The calculated gaps of GaN and AlN are 3.15 and 5.61 eV, against a measured 3.43 (Liu et al., MRS Proceedings) and 6.02 (Physical Review B 82, 075208, 2010). So these values are this method's, and aren't known to be a real contact's.", "properties": {}}, "notes": ["this face is nonpolar, but the ordered crystal's two sides differ, so the barrier is one side's, and is rough, as the potential's slope in the semiconductor's middle is followed in a straight line to the face", "every interface is clean and at 0 K; the search lets the outer 3 to 4 Å of each crystal mix, which for a reactive metal can take up most or all of the contact, as that may be only 11 Å thick", "the search is short and can miss the lowest arrangement, and the barriers have no image lowering or band bending", "the k-mesh is shifted to leave out the zone's centre, so states at a band's very edge aren't sampled; a negative barrier means that the Fermi level lies in the band, and its size is rough", "VASP supplied the band edges' small steps from the k-mesh to the true extrema, and the spin–orbit shift", "the two mixed elements' chemical potentials differ as the energies of formation of AlN and GaN do, or as nearly as the contact allows", "in choosing the cells, any more or less N than a stoichiometric face has was priced at whichever end of the semiconductor's range of chemical potentials favours it least", "AlGaN₂ is an ordered crystal, which stands for the alloy with equal parts"], "electron_barrier_eV": 2.19, "hole_barrier_eV": 2.0, "hse06_band_gap_eV": 4.18, "interface_energy_J_per_m2": 0.73, "interface_energy_with_no_reservoir_J_per_m2": 1.39, "values_are": "means over the cells", "cells_without_a_result": 0, "barrier_standard_error_eV": 0.41, "barrier_standard_error_is": "from these cells' scatter", "chemical_potentials_against_the_elements_eV": {"Al": -2.6, "Ga": -0.65, "N": -0.65, "La": -0.94, "Ir": -0.19}, "cells": [{"contact_face": "(10-10)", "contact_strains_percent": [-2.5, -4.8], "area_angstrom2": 64.1, "formula": "Al36Ga39Ir47La14N76", "electron_barrier_eV": 2.6, "hole_barrier_eV": 1.58, "interface_energy_J_per_m2": 0.54, "rough_electron_barrier_at_the_opposite_face_eV": 2.24, "k_mesh": [6, 2, 1], "largest_force_eV_per_angstrom": 0.116, "relaxation_settled": true, "thickest_mixed_layer_angstrom": 0.0, "contact_atoms": 61, "contact_atoms_over_3.6_angstrom_from_the_semiconductors": 48, "structure_from_the_learned_potential": {"lattice_angstrom": [[0.0, 5.098, 0.0], [-12.582, 0.0, 0.0], [2.775, -2.375, 43.49]], "species": ["Ir", "Ir", "Ir", "Ir", "Ir", "Ir", "Ir", "Ir", "Ir", "Ir", "Ir", "Ir", "Ir", "Ir", "Ir", "La", "La", "La", "La", "Ga", "Ga", "N", "Ga", "Ga", "N", "N", "N", "N", "N", "N", "Al", "N", "Al", "Al", "Al", "Ga", "Ga", "N", "Ga", "Ga", "N", "N", "N", "Al", "N", "Al", "N", "N", "Al", "Al", "N", "N", "N", "N", "N", "Ga", "Ga", "Ga", "Ga", "Al", "N", "Al", "N", "Al", "N", "Al", "N", "Ga", "N", "Ga", "N", "Ga", "N", "Ga", "N", "Al", "N", "Al", "N", "Al", "N", "Al", "N", "Ga", "N", "Ga", "N", "Ga", "N", "Ga", "N", "Al", "N", "Al", "N", "Al", "N", "Al", "N", "Ga", "N", "Ga", "N", "Ga", "N", "Ga", "N", "Al", "N", "Al", "N", "Al", "N", "Al", "N", "Ga", "N", "Ga", "N", "Ga", "N", "Ga", "N", "Al", "N", "Al", "N", "Al", "N", "Al", "N", "Ga", "N", "Ga", "N", "Ga", "N", "Ga", "N", "Al", "Al", "Al", "N", "Al", "N", "N", "N", "N", "N", "Ga", "N", "N", "Ga", "Ga", "Ga", "N", "Al", "Al", "Al", "Al", "N", "N", "N", "N", "N", "N", "Ga", "Ga", "Ga", "N", "La", "La", "La", "La", "Ir", "Ir", "Ir", "Ir", "Ir", "Ir", "Ir", "Ir", "Ir", "Ir", "Ir", "Ir", "Ir", "Ir", "La", "La", "La", "Ir", "Ir", "Ir", "Ir", "Ir", "Ir", "Ir", "Ir", "Ir", "Ir", "Ir", "Ir", "Ir", "Ir", "Ir", "La", "La", "La", "Ir", "Ir", "Ir"], "cartesian_positions_angstrom": [[-11.026, 4.947, -18.738], [-6.882, 0.384, -18.44], [-4.639, 1.495, -18.115], [-0.646, 3.856, -17.98], [-8.761, 3.831, -17.909], [-4.893, 3.984, -17.877], [-0.345, 1.339, -17.752], [-9.18, 1.297, -17.682], [-2.644, 0.149, -17.54], [-11.032, 2.954, -17.012], [-6.811, 2.424, -16.924], [-2.689, 2.669, -16.847], [-8.978, 2.747, -15.46], [-0.474, 2.75, -15.454], [-4.822, 3.112, -15.255], [-10.998, 0.225, -14.913], [-4.693, 0.516, -14.885], [-7.794, 5.147, -14.781], [-1.587, 0.067, -14.641], [-3.299, 2.635, -13.225], [-6.21, 2.598, -13.215], [-9.463, 0.523, -13.113], [-9.356, 2.422, -13.116], [-0.059, 2.451, -13.111], [-6.332, 0.722, -13.094], [-12.483, 0.565, -13.061], [-3.132, 0.759, -13.068], [-3.139, 3.278, -11.42], [-6.31, 3.264, -11.418], [-9.441, 3.172, -11.378], [-9.443, 5.076, -11.353], [-12.576, 3.189, -11.367], [-6.302, 0.068, -11.369], [-3.144, 0.08, -11.35], [-12.558, 5.088, -11.322], [-4.724, 2.574, -10.47], [-1.59, 2.54, -10.455], [-4.725, 0.618, -10.429], [-11.006, 2.494, -10.432], [-7.852, 2.529, -10.449], [-7.872, 0.577, -10.423], [-10.997, 0.546, -10.399], [-1.565, 0.586, -10.419], [-4.72, 5.125, -8.624], [-4.72, 3.227, -8.654], [-7.863, 5.105, -8.618], [-1.578, 3.212, -8.646], [-11.008, 3.194, -8.633], [-1.573, 5.109, -8.614], [-11.003, 5.09, -8.599], [-7.863, 3.208, -8.644], [-3.148, 0.589, -7.714], [-6.292, 0.587, -7.714], [-12.582, 0.576, -7.708], [-9.432, 0.574, -7.703], [-6.289, 2.551, -7.725], [-3.151, 2.553, -7.725], [-0.005, 2.539, -7.721], [-9.432, 2.537, -7.717], [-6.29, 0.012, -5.899], [-6.29, 3.214, -5.91], [-3.146, 0.012, -5.899], [-3.147, 3.214, -5.91], [-12.582, 0.008, -5.895], [-12.583, 3.21, -5.908], [-9.434, 0.006, -5.893], [-9.436, 3.209, -5.906], [-7.864, 2.55, -4.994], [-7.864, 0.584, -4.994], [-4.718, 2.55, -4.994], [-4.718, 0.584, -4.994], [-1.573, 2.55, -4.994], [-1.573, 0.584, -4.994], [-11.009, 2.55, -4.994], [-11.009, 0.584, -4.994], [-4.718, 0.012, -3.178], [-4.718, 3.217, -3.178], [-1.573, 0.012, -3.178], [-1.573, 3.217, -3.178], [-11.009, 0.012, -3.178], [-11.009, 3.217, -3.178], [-7.864, 0.012, -3.178], [-7.864, 3.217, -3.178], [-6.291, 2.55, -2.27], [-6.291, 0.584, -2.27], [-3.145, 2.55, -2.27], [-3.145, 0.584, -2.27], [-12.582, 2.55, -2.27], [-12.582, 0.584, -2.27], [-9.436, 2.55, -2.27], [-9.436, 0.584, -2.27], [-3.145, 0.012, -0.454], [-3.145, 3.217, -0.454], [-12.582, 0.012, -0.454], [-12.582, 3.217, -0.454], [-9.436, 0.012, -0.454], [-9.436, 3.217, -0.454], [-6.291, 0.012, -0.454], [-6.291, 3.217, -0.454], [-4.718, 2.55, 0.454], [-4.718, 0.584, 0.454], [-1.573, 2.55, 0.454], [-1.573, 0.584, 0.454], [-11.009, 2.55, 0.454], [-11.009, 0.584, 0.454], [-7.864, 2.55, 0.454], [-7.864, 0.584, 0.454], [-1.573, 0.012, 2.27], [-1.573, 3.217, 2.27], [-11.009, 0.012, 2.27], [-11.009, 3.217, 2.27], [-7.864, 0.012, 2.27], [-7.864, 3.217, 2.27], [-4.718, 0.012, 2.27], [-4.718, 3.217, 2.27], [-3.145, 2.55, 3.178], [-3.145, 0.584, 3.178], [-12.582, 2.55, 3.178], [-12.582, 0.584, 3.178], [-9.436, 2.55, 3.178], [-9.436, 0.584, 3.178], [-6.291, 2.55, 3.178], [-6.291, 0.584, 3.178], [-12.582, 0.012, 4.994], [-12.582, 3.217, 4.994], [-9.436, 0.012, 4.994], [-9.436, 3.217, 4.994], [-6.291, 0.012, 4.994], [-6.291, 3.217, 4.994], [-3.145, 0.012, 4.994], [-3.145, 3.217, 4.994], [-1.575, 2.557, 5.924], [-1.574, 0.588, 5.902], [-11.009, 2.553, 5.91], [-11.012, 0.589, 5.895], [-7.866, 2.551, 5.891], [-7.864, 0.591, 5.884], [-4.713, 2.554, 5.904], [-4.714, 0.59, 5.898], [-7.864, 5.12, 7.696], [-11.018, 5.112, 7.708], [-1.574, 5.116, 7.717], [-7.871, 3.226, 7.696], [-4.703, 5.121, 7.718], [-4.7, 3.225, 7.715], [-11.011, 3.214, 7.728], [-1.58, 3.217, 7.758], [-6.289, 0.605, 8.577], [-9.442, 0.595, 8.586], [-6.293, 2.559, 8.577], [-0.012, 0.59, 8.615], [-3.126, 0.601, 8.638], [-9.425, 2.556, 8.628], [0.002, 2.551, 8.671], [-3.155, 2.566, 8.694], [-6.331, 3.27, 10.367], [-9.454, 5.128, 10.396], [-0.002, 5.092, 10.409], [-6.293, 5.146, 10.402], [-3.129, 5.127, 10.446], [-12.51, 3.208, 10.475], [-9.374, 3.236, 10.464], [-3.265, 3.238, 10.525], [-7.878, 0.634, 11.236], [-4.722, 0.637, 11.265], [-11.012, 0.584, 11.289], [-10.931, 2.551, 11.381], [-4.872, 2.56, 11.378], [-7.798, 2.562, 11.389], [-1.542, 0.366, 11.528], [-1.602, 2.753, 12.088], [-12.046, 0.328, 13.51], [-8.218, 0.133, 13.528], [-4.245, 0.134, 13.568], [-6.232, 2.883, 13.611], [-10.49, 2.851, 13.816], [-4.006, 2.632, 15.092], [-8.38, 2.596, 15.211], [-12.54, 3.05, 15.232], [-6.157, 1.531, 15.807], [-1.822, 1.494, 15.808], [-2.18, 4.029, 16.097], [-6.296, 4.061, 16.107], [-10.225, 4.091, 16.212], [-10.62, 1.571, 16.204], [-8.306, 0.524, 16.778], [-4.145, 0.374, 16.784], [-12.522, 5.073, 16.852], [-12.538, 2.653, 18.468], [-4.21, 2.824, 18.368], [-8.338, 2.982, 18.477], [-10.38, 0.302, 18.513], [-2.06, 0.266, 18.381], [-6.289, 0.256, 18.445], [-12.448, 0.075, 20.069], [-4.182, 0.16, 20.065], [-8.347, 0.613, 20.16], [-10.2, 4.1, 20.913], [-2.039, 4.035, 20.587], [-6.451, 4.06, 20.79], [-10.612, 1.56, 21.028], [-1.965, 1.506, 20.896], [-6.107, 1.525, 20.985], [-12.537, 3.084, 21.691], [-4.132, 3.009, 21.512], [-8.337, 2.581, 21.916], [-12.501, 0.412, 23.397], [-4.063, 0.384, 23.242], [-8.212, 0.068, 23.304], [-10.547, 2.875, 23.355], [-2.123, 2.879, 23.185], [-6.012, 2.829, 23.314]]}, "structure_relaxed_in_r2scan": {"lattice_angstrom": [[0.0, 5.098, 0.0], [-12.582, 0.0, 0.0], [2.725, -2.372, 43.594]], "species": ["Ir", "Ir", "Ir", "Ir", "Ir", "Ir", "Ir", "Ir", "Ir", "Ir", "Ir", "Ir", "Ir", "Ir", "Ir", "La", "La", "La", "La", "Ga", "Ga", "N", "Ga", "Ga", "N", "N", "N", "N", "N", "N", "Al", "N", "Al", "Al", "Al", "Ga", "Ga", "N", "Ga", "Ga", "N", "N", "N", "Al", "N", "Al", "N", "N", "Al", "Al", "N", "N", "N", "N", "N", "Ga", "Ga", "Ga", "Ga", "Al", "N", "Al", "N", "Al", "N", "Al", "N", "Ga", "N", "Ga", "N", "Ga", "N", "Ga", "N", "Al", "N", "Al", "N", "Al", "N", "Al", "N", "Ga", "N", "Ga", "N", "Ga", "N", "Ga", "N", "Al", "N", "Al", "N", "Al", "N", "Al", "N", "Ga", "N", "Ga", "N", "Ga", "N", "Ga", "N", "Al", "N", "Al", "N", "Al", "N", "Al", "N", "Ga", "N", "Ga", "N", "Ga", "N", "Ga", "N", "Al", "N", "Al", "N", "Al", "N", "Al", "N", "Ga", "N", "Ga", "N", "Ga", "N", "Ga", "N", "Al", "Al", "Al", "N", "Al", "N", "N", "N", "N", "N", "Ga", "N", "N", "Ga", "Ga", "Ga", "N", "Al", "Al", "Al", "Al", "N", "N", "N", "N", "N", "N", "Ga", "Ga", "Ga", "N", "La", "La", "La", "La", "Ir", "Ir", "Ir", "Ir", "Ir", "Ir", "Ir", "Ir", "Ir", "Ir", "Ir", "Ir", "Ir", "Ir", "La", "La", "La", "Ir", "Ir", "Ir", "Ir", "Ir", "Ir", "Ir", "Ir", "Ir", "Ir", "Ir", "Ir", "Ir", "Ir", "Ir", "La", "La", "La", "Ir", "Ir", "Ir"], "cartesian_positions_angstrom": [[-11.014, 4.934, -18.55], [-6.882, 0.462, -18.562], [-4.615, 1.492, -18.111], [-0.69, 3.915, -18.059], [-8.713, 3.935, -17.903], [-4.902, 4.025, -17.877], [-0.422, 1.358, -17.826], [-9.163, 1.414, -17.821], [-2.665, 0.164, -17.438], [-11.058, 2.944, -17.019], [-6.802, 2.431, -16.98], [-2.688, 2.713, -16.812], [-8.967, 2.755, -15.52], [-0.482, 2.732, -15.506], [-4.875, 3.019, -15.292], [-10.99, 0.183, -14.869], [-4.672, 0.42, -14.847], [-7.785, 5.224, -14.771], [-1.579, 0.101, -14.588], [-3.309, 2.631, -13.229], [-6.216, 2.585, -13.212], [-9.46, 0.55, -13.115], [-9.33, 2.456, -13.145], [-0.041, 2.474, -13.137], [-6.331, 0.694, -13.08], [-12.478, 0.582, -13.048], [-3.139, 0.744, -13.044], [-3.146, 3.27, -11.401], [-6.304, 3.251, -11.398], [-9.438, 3.182, -11.379], [-9.441, 5.086, -11.358], [-12.576, 3.196, -11.366], [-6.3, 0.054, -11.354], [-3.146, 0.069, -11.329], [-12.557, 5.094, -11.315], [-4.723, 2.568, -10.466], [-1.588, 2.541, -10.462], [-4.726, 0.616, -10.413], [-11.003, 2.504, -10.442], [-7.855, 2.53, -10.452], [-7.873, 0.579, -10.418], [-10.992, 0.557, -10.397], [-1.562, 0.589, -10.408], [-4.721, 5.12, -8.617], [-4.72, 3.223, -8.646], [-7.865, 5.104, -8.618], [-1.575, 3.21, -8.643], [-11.007, 3.197, -8.635], [-1.572, 5.107, -8.611], [-11.002, 5.092, -8.602], [-7.863, 3.208, -8.64], [-3.147, 0.588, -7.709], [-6.293, 0.587, -7.709], [-12.58, 0.577, -7.706], [-9.432, 0.577, -7.702], [-6.29, 2.548, -7.724], [-3.148, 2.55, -7.726], [-0.003, 2.539, -7.723], [-9.433, 2.537, -7.719], [-6.291, 0.01, -5.898], [-6.29, 3.212, -5.908], [-3.146, 0.011, -5.898], [-3.146, 3.213, -5.909], [-12.582, 0.007, -5.895], [-12.582, 3.21, -5.908], [-9.435, 0.007, -5.894], [-9.436, 3.21, -5.906], [-7.864, 2.55, -4.994], [-7.864, 0.584, -4.994], [-4.718, 2.55, -4.994], [-4.718, 0.584, -4.994], [-1.573, 2.55, -4.994], [-1.573, 0.584, -4.994], [-11.009, 2.55, -4.994], [-11.009, 0.584, -4.994], [-4.718, 0.012, -3.178], [-4.718, 3.217, -3.178], [-1.573, 0.012, -3.178], [-1.573, 3.217, -3.178], [-11.009, 0.012, -3.178], [-11.009, 3.217, -3.178], [-7.864, 0.012, -3.178], [-7.864, 3.217, -3.178], [-6.291, 2.55, -2.27], [-6.291, 0.584, -2.27], [-3.145, 2.55, -2.27], [-3.145, 0.584, -2.27], [-12.582, 2.55, -2.27], [-12.582, 0.584, -2.27], [-9.436, 2.55, -2.27], [-9.436, 0.584, -2.27], [-3.145, 0.012, -0.454], [-3.145, 3.217, -0.454], [-12.582, 0.012, -0.454], [-12.582, 3.217, -0.454], [-9.436, 0.012, -0.454], [-9.436, 3.217, -0.454], [-6.291, 0.012, -0.454], [-6.291, 3.217, -0.454], [-4.718, 2.55, 0.454], [-4.718, 0.584, 0.454], [-1.573, 2.55, 0.454], [-1.573, 0.584, 0.454], [-11.009, 2.55, 0.454], [-11.009, 0.584, 0.454], [-7.864, 2.55, 0.454], [-7.864, 0.584, 0.454], [-1.573, 0.012, 2.27], [-1.573, 3.217, 2.27], [-11.009, 0.012, 2.27], [-11.009, 3.217, 2.27], [-7.864, 0.012, 2.27], [-7.864, 3.217, 2.27], [-4.718, 0.012, 2.27], [-4.718, 3.217, 2.27], [-3.145, 2.55, 3.178], [-3.145, 0.584, 3.178], [-12.582, 2.55, 3.178], [-12.582, 0.584, 3.178], [-9.436, 2.55, 3.178], [-9.436, 0.584, 3.178], [-6.291, 2.55, 3.178], [-6.291, 0.584, 3.178], [-12.582, 0.012, 4.994], [-12.582, 3.217, 4.994], [-9.436, 0.012, 4.994], [-9.436, 3.217, 4.994], [-6.291, 0.012, 4.994], [-6.291, 3.217, 4.994], [-3.145, 0.012, 4.994], [-3.145, 3.217, 4.994], [-1.576, 2.556, 5.924], [-1.573, 0.589, 5.901], [-11.008, 2.551, 5.909], [-11.012, 0.588, 5.893], [-7.867, 2.548, 5.887], [-7.864, 0.591, 5.882], [-4.712, 2.55, 5.898], [-4.713, 0.589, 5.894], [-7.863, 5.113, 7.694], [-11.015, 5.108, 7.706], [-1.576, 5.114, 7.716], [-7.874, 3.222, 7.69], [-4.705, 5.114, 7.712], [-4.699, 3.221, 7.705], [-11.009, 3.212, 7.727], [-1.581, 3.218, 7.759], [-6.286, 0.601, 8.57], [-9.442, 0.593, 8.581], [-6.292, 2.549, 8.562], [-0.011, 0.59, 8.61], [-3.129, 0.599, 8.632], [-9.423, 2.55, 8.627], [0.004, 2.548, 8.664], [-3.162, 2.562, 8.687], [-6.331, 3.263, 10.334], [-9.451, 5.123, 10.39], [-0.001, 5.088, 10.4], [-6.286, 5.14, 10.396], [-3.14, 5.129, 10.443], [-12.504, 3.208, 10.468], [-9.374, 3.232, 10.462], [-3.288, 3.244, 10.513], [-7.872, 0.629, 11.227], [-4.721, 0.631, 11.273], [-11.008, 0.577, 11.297], [-10.927, 2.547, 11.376], [-4.898, 2.563, 11.394], [-7.782, 2.567, 11.384], [-1.546, 0.359, 11.515], [-1.634, 2.756, 12.045], [-12.1, 0.282, 13.484], [-8.226, 0.163, 13.512], [-4.206, 0.197, 13.602], [-6.254, 2.869, 13.645], [-10.445, 2.842, 13.824], [-3.925, 2.735, 14.918], [-8.319, 2.585, 15.242], [-12.586, 3.0, 15.225], [-6.027, 1.545, 15.871], [-1.925, 1.543, 16.046], [-2.209, 4.094, 16.122], [-6.253, 4.069, 16.093], [-10.236, 4.075, 16.178], [-10.607, 1.565, 16.175], [-8.295, 0.521, 16.726], [-4.167, 0.297, 17.114], [-12.511, 5.065, 16.749], [-12.514, 2.712, 18.533], [-4.152, 2.783, 18.446], [-8.389, 2.925, 18.468], [-10.426, 0.294, 18.486], [-1.885, 0.303, 18.426], [-6.416, 0.225, 18.452], [-12.469, 0.072, 20.176], [-4.156, 0.154, 19.854], [-8.357, 0.582, 20.158], [-10.228, 4.122, 20.907], [-2.061, 4.109, 20.775], [-6.396, 4.075, 20.786], [-10.622, 1.589, 20.992], [-2.039, 1.548, 20.997], [-6.045, 1.504, 20.996], [-12.522, 3.1, 21.802], [-4.175, 3.069, 21.653], [-8.296, 2.576, 21.684], [-12.528, 0.409, 23.506], [-4.127, 0.44, 23.286], [-8.268, 0.145, 23.332], [-10.317, 2.814, 23.287], [-2.135, 2.917, 23.256], [-6.232, 2.821, 23.339]]}}, {"contact_face": "(0001)", "contact_strains_percent": [1.8, -4.8], "area_angstrom2": 48.1, "formula": "Al27Ga28Ir31La10N54", "electron_barrier_eV": 1.77, "hole_barrier_eV": 2.41, "interface_energy_J_per_m2": 0.93, "rough_electron_barrier_at_the_opposite_face_eV": 2.15, "k_mesh": [6, 4, 1], "largest_force_eV_per_angstrom": 0.185, "relaxation_settled": true, "thickest_mixed_layer_angstrom": 0.2, "contact_atoms": 41, "contact_atoms_over_3.6_angstrom_from_the_semiconductors": 29, "structure_from_the_learned_potential": {"lattice_angstrom": [[0.0, 5.098, 0.0], [-9.436, 0.0, 0.0], [4.64, 0.379, 41.04]], "species": ["Ir", "Ir", "Ir", "Ir", "Ir", "Ir", "La", "La", "Ir", "Ir", "La", "La", "Ir", "Al", "N", "N", "N", "Al", "Al", "Ga", "N", "N", "Ga", "Ga", "N", "Al", "N", "Al", "N", "N", "Al", "N", "N", "N", "Ga", "Ga", "Ga", "Al", "N", "Al", "N", "Al", "N", "Ga", "N", "Ga", "N", "Ga", "N", "Al", "N", "Al", "N", "Al", "N", "Ga", "N", "Ga", "N", "Ga", "N", "Al", "N", "Al", "N", "Al", "N", "Ga", "N", "Ga", "N", "Ga", "N", "Al", "N", "Al", "N", "Al", "N", "Ga", "N", "Ga", "N", "Ga", "N", "Al", "N", "Al", "N", "Al", "N", "Ga", "N", "Ga", "N", "Ga", "N", "Al", "Al", "Al", "N", "N", "N", "N", "Ga", "N", "N", "Ga", "Ga", "N", "Al", "Al", "Al", "N", "N", "N", "Ga", "N", "N", "Ga", "Ga", "Ir", "Ir", "Ga", "La", "La", "Ir", "Ir", "Ir", "Ir", "Ir", "Ir", "Ir", "Ir", "Ir", "Ir", "La", "La", "Ir", "Ir", "Ir", "Ir", "Ir", "Ir", "Ir", "Ir", "Ir", "Ir", "La", "La"], "cartesian_positions_angstrom": [[-7.672, 0.344, -16.99], [-2.942, 2.847, -16.916], [-0.528, 4.151, -16.914], [-5.335, 1.642, -16.499], [-0.572, 1.645, -16.557], [-5.379, 4.136, -16.907], [-3.068, 0.229, -15.571], [-7.608, 2.924, -15.09], [-8.881, 0.361, -14.525], [-6.3, 0.279, -14.345], [-1.146, 3.026, -13.469], [-4.766, 2.58, -13.296], [-1.774, 0.531, -13.293], [-6.315, 5.059, -11.545], [-6.225, 3.162, -11.45], [-3.163, 3.178, -11.368], [-0.039, 3.224, -11.352], [-0.062, 5.097, -11.284], [-3.096, 5.064, -11.265], [-7.846, 2.551, -10.576], [-7.862, 0.582, -10.546], [-4.739, 0.581, -10.506], [-1.591, 2.541, -10.384], [-4.724, 2.544, -10.359], [-1.571, 0.601, -10.298], [-7.854, 5.099, -8.682], [-7.856, 3.198, -8.703], [-4.732, 5.11, -8.638], [-4.717, 3.218, -8.594], [-1.58, 3.21, -8.582], [-1.568, 5.094, -8.532], [-6.3, 0.583, -7.746], [-9.403, 0.576, -7.714], [-3.169, 0.582, -7.703], [-9.408, 2.544, -7.732], [-6.317, 2.55, -7.726], [-3.146, 2.542, -7.684], [-6.294, 0.011, -5.91], [-6.294, 3.211, -5.913], [-3.152, 0.008, -5.884], [-3.147, 3.215, -5.887], [-9.425, 0.006, -5.895], [-9.431, 3.208, -5.912], [-7.864, 2.55, -4.994], [-7.864, 0.584, -4.994], [-4.718, 2.55, -4.994], [-4.718, 0.584, -4.994], [-1.573, 2.55, -4.994], [-1.573, 0.584, -4.994], [-4.718, 0.012, -3.178], [-4.718, 3.217, -3.178], [-1.573, 0.012, -3.178], [-1.573, 3.217, -3.178], [-7.864, 0.012, -3.178], [-7.864, 3.217, -3.178], [-6.291, 2.55, -2.27], [-6.291, 0.584, -2.27], [-3.145, 2.55, -2.27], [-3.145, 0.584, -2.27], [-9.436, 2.55, -2.27], [-9.436, 0.584, -2.27], [-3.145, 0.012, -0.454], [-3.145, 3.217, -0.454], [-9.436, 0.012, -0.454], [-9.436, 3.217, -0.454], [-6.291, 0.012, -0.454], [-6.291, 3.217, -0.454], [-4.718, 2.55, 0.454], [-4.718, 0.584, 0.454], [-1.573, 2.55, 0.454], [-1.573, 0.584, 0.454], [-7.864, 2.55, 0.454], [-7.864, 0.584, 0.454], [-1.573, 0.012, 2.27], [-1.573, 3.217, 2.27], [-7.864, 0.012, 2.27], [-7.864, 3.217, 2.27], [-4.718, 0.012, 2.27], [-4.718, 3.217, 2.27], [-3.145, 2.55, 3.178], [-3.145, 0.584, 3.178], [-9.436, 2.55, 3.178], [-9.436, 0.584, 3.178], [-6.291, 2.55, 3.178], [-6.291, 0.584, 3.178], [-9.436, 0.012, 4.994], [-9.436, 3.217, 4.994], [-6.291, 0.012, 4.994], [-6.291, 3.217, 4.994], [-3.145, 0.012, 4.994], [-3.145, 3.217, 4.994], [-1.577, 2.55, 5.892], [-1.576, 0.588, 5.901], [-7.86, 2.551, 5.888], [-7.862, 0.59, 5.898], [-4.718, 2.553, 5.902], [-4.716, 0.587, 5.907], [-7.858, 5.117, 7.705], [-1.573, 5.112, 7.709], [-4.715, 5.113, 7.715], [-7.852, 3.223, 7.71], [-1.592, 3.218, 7.721], [-4.72, 3.217, 7.743], [-0.0, 0.592, 8.594], [0.004, 2.545, 8.569], [-6.281, 0.587, 8.619], [-3.144, 0.582, 8.639], [-6.301, 2.546, 8.625], [-3.152, 2.544, 8.628], [-0.005, 3.248, 10.37], [-9.4, 5.13, 10.416], [-6.304, 5.125, 10.434], [-3.136, 5.112, 10.453], [-6.319, 3.238, 10.487], [-3.166, 3.224, 10.526], [-1.548, 0.588, 11.263], [-1.525, 2.516, 11.235], [-7.85, 0.645, 11.261], [-4.715, 0.578, 11.296], [-4.781, 2.503, 11.319], [-7.923, 2.582, 11.345], [-1.44, 1.039, 13.336], [-4.592, 0.925, 13.362], [-9.285, 3.016, 13.589], [-7.592, 0.534, 13.715], [-3.088, 3.437, 13.908], [-0.6, 4.612, 15.392], [-5.386, 2.056, 15.746], [-5.413, 4.59, 15.471], [-3.007, 0.828, 15.551], [-0.687, 2.033, 15.846], [-7.73, 3.27, 15.753], [-9.38, 3.581, 17.769], [-4.51, 0.513, 17.73], [-6.103, 3.549, 17.778], [-1.558, 0.482, 17.763], [-7.754, 0.903, 17.726], [-3.019, 3.108, 17.898], [-0.61, 1.943, 19.712], [-5.294, 4.485, 20.112], [-5.441, 1.941, 19.711], [-0.755, 4.482, 20.135], [-7.746, 3.273, 19.891], [-3.024, 0.739, 20.079], [-9.369, 3.032, 22.135], [-4.72, 0.959, 22.11], [-6.122, 3.061, 22.12], [-1.332, 0.946, 22.13], [-7.741, 0.58, 21.807], [-3.023, 3.376, 22.041]]}, "structure_relaxed_in_r2scan": {"lattice_angstrom": [[0.0, 5.098, 0.0], [-9.436, 0.0, 0.0], [4.564, 0.413, 41.197]], "species": ["Ir", "Ir", "Ir", "Ir", "Ir", "Ir", "La", "La", "Ir", "Ir", "La", "La", "Ir", "Al", "N", "N", "N", "Al", "Al", "Ga", "N", "N", "Ga", "Ga", "N", "Al", "N", "Al", "N", "N", "Al", "N", "N", "N", "Ga", "Ga", "Ga", "Al", "N", "Al", "N", "Al", "N", "Ga", "N", "Ga", "N", "Ga", "N", "Al", "N", "Al", "N", "Al", "N", "Ga", "N", "Ga", "N", "Ga", "N", "Al", "N", "Al", "N", "Al", "N", "Ga", "N", "Ga", "N", "Ga", "N", "Al", "N", "Al", "N", "Al", "N", "Ga", "N", "Ga", "N", "Ga", "N", "Al", "N", "Al", "N", "Al", "N", "Ga", "N", "Ga", "N", "Ga", "N", "Al", "Al", "Al", "N", "N", "N", "N", "Ga", "N", "N", "Ga", "Ga", "N", "Al", "Al", "Al", "N", "N", "N", "Ga", "N", "N", "Ga", "Ga", "Ir", "Ir", "Ga", "La", "La", "Ir", "Ir", "Ir", "Ir", "Ir", "Ir", "Ir", "Ir", "Ir", "Ir", "La", "La", "Ir", "Ir", "Ir", "Ir", "Ir", "Ir", "Ir", "Ir", "Ir", "Ir", "La", "La"], "cartesian_positions_angstrom": [[-7.536, 0.312, -17.169], [-2.814, 2.891, -17.136], [-0.422, 4.151, -16.902], [-5.199, 1.628, -16.766], [-0.434, 1.625, -16.819], [-5.192, 4.152, -16.813], [-2.859, 0.319, -15.6], [-7.49, 2.882, -15.396], [-8.718, 0.335, -14.682], [-6.195, 0.315, -14.397], [-0.926, 2.96, -13.535], [-4.742, 2.76, -13.297], [-1.607, 0.458, -13.271], [-6.307, 5.091, -11.536], [-6.218, 3.193, -11.436], [-3.178, 3.193, -11.366], [-0.03, 3.236, -11.329], [-0.062, 5.102, -11.248], [-3.094, 5.081, -11.291], [-7.833, 2.564, -10.573], [-7.853, 0.591, -10.533], [-4.734, 0.588, -10.5], [-1.605, 2.559, -10.405], [-4.725, 2.548, -10.36], [-1.583, 0.613, -10.293], [-7.852, 5.104, -8.681], [-7.853, 3.205, -8.691], [-4.734, 5.112, -8.648], [-4.717, 3.221, -8.585], [-1.583, 3.216, -8.583], [-1.574, 5.1, -8.537], [-6.3, 0.588, -7.738], [-9.405, 0.583, -7.711], [-3.172, 0.586, -7.699], [-9.412, 2.549, -7.741], [-6.315, 2.552, -7.727], [-3.146, 2.544, -7.687], [-6.293, 0.01, -5.913], [-6.294, 3.21, -5.907], [-3.154, 0.009, -5.89], [-3.146, 3.216, -5.882], [-9.425, 0.007, -5.901], [-9.432, 3.209, -5.91], [-7.864, 2.55, -4.994], [-7.864, 0.584, -4.994], [-4.718, 2.55, -4.994], [-4.718, 0.584, -4.994], [-1.573, 2.55, -4.994], [-1.573, 0.584, -4.994], [-4.718, 0.012, -3.178], [-4.718, 3.217, -3.178], [-1.573, 0.012, -3.178], [-1.573, 3.217, -3.178], [-7.864, 0.012, -3.178], [-7.864, 3.217, -3.178], [-6.291, 2.55, -2.27], [-6.291, 0.584, -2.27], [-3.145, 2.55, -2.27], [-3.145, 0.584, -2.27], [-9.436, 2.55, -2.27], [-9.436, 0.584, -2.27], [-3.145, 0.012, -0.454], [-3.145, 3.217, -0.454], [-9.436, 0.012, -0.454], [-9.436, 3.217, -0.454], [-6.291, 0.012, -0.454], [-6.291, 3.217, -0.454], [-4.718, 2.55, 0.454], [-4.718, 0.584, 0.454], [-1.573, 2.55, 0.454], [-1.573, 0.584, 0.454], [-7.864, 2.55, 0.454], [-7.864, 0.584, 0.454], [-1.573, 0.012, 2.27], [-1.573, 3.217, 2.27], [-7.864, 0.012, 2.27], [-7.864, 3.217, 2.27], [-4.718, 0.012, 2.27], [-4.718, 3.217, 2.27], [-3.145, 2.55, 3.178], [-3.145, 0.584, 3.178], [-9.436, 2.55, 3.178], [-9.436, 0.584, 3.178], [-6.291, 2.55, 3.178], [-6.291, 0.584, 3.178], [-9.436, 0.012, 4.994], [-9.436, 3.217, 4.994], [-6.291, 0.012, 4.994], [-6.291, 3.217, 4.994], [-3.145, 0.012, 4.994], [-3.145, 3.217, 4.994], [-1.578, 2.549, 5.896], [-1.575, 0.588, 5.898], [-7.86, 2.549, 5.889], [-7.861, 0.591, 5.889], [-4.718, 2.552, 5.91], [-4.716, 0.588, 5.904], [-7.858, 5.116, 7.7], [-1.57, 5.113, 7.713], [-4.715, 5.114, 7.72], [-7.851, 3.222, 7.701], [-1.598, 3.216, 7.718], [-4.718, 3.216, 7.748], [0.007, 0.601, 8.581], [0.003, 2.549, 8.57], [-6.287, 0.59, 8.605], [-3.14, 0.585, 8.629], [-6.306, 2.545, 8.633], [-3.15, 2.542, 8.647], [-0.008, 3.258, 10.35], [-9.383, 5.137, 10.415], [-6.314, 5.128, 10.435], [-3.127, 5.112, 10.455], [-6.327, 3.242, 10.475], [-3.163, 3.225, 10.539], [-1.536, 0.604, 11.219], [-1.515, 2.52, 11.258], [-7.842, 0.656, 11.266], [-4.717, 0.58, 11.253], [-4.79, 2.498, 11.311], [-7.938, 2.592, 11.356], [-1.322, 0.965, 13.298], [-4.645, 0.87, 13.315], [-9.324, 3.1, 13.546], [-7.555, 0.635, 13.786], [-3.115, 3.358, 13.922], [-0.619, 4.608, 15.45], [-5.352, 2.064, 15.76], [-5.34, 4.61, 15.535], [-2.987, 0.816, 15.438], [-0.636, 2.043, 15.819], [-7.692, 3.309, 15.679], [-9.259, 3.568, 17.753], [-4.369, 0.558, 17.747], [-6.139, 3.547, 17.76], [-1.55, 0.505, 17.748], [-7.688, 0.909, 17.87], [-2.991, 3.148, 17.874], [-0.604, 2.011, 19.803], [-5.298, 4.554, 19.996], [-5.35, 2.004, 19.777], [-0.642, 4.556, 19.996], [-7.692, 3.32, 20.0], [-2.961, 0.733, 20.069], [-9.472, 3.197, 22.148], [-4.716, 0.884, 22.111], [-5.971, 3.181, 22.11], [-1.161, 0.838, 22.161], [-7.681, 0.696, 21.881], [-2.98, 3.329, 21.937]]}}], "notes_on_the_results": {"notes": ["the search could add or remove atoms at the chemical potentials given, as if from a reservoir, and the interface energy includes what that gained; had the two crystals been their only source, with pure elements left over or the alloy's proportions shifted, the same cells would give 1.39 J/m², or less if those elements reacted in turn"]}, "run_times": ["structure search with the learned potential PET-MAD, 3 runs (150 to 212 atoms): 564 to 1,042 s each on 16 vCPUs (AMD EPYC, Intel Xeon).", "r²SCAN relaxation in our DFT code, 2 runs (150 to 212 atoms): 520 to 658 s each on 16 vCPUs (AMD EPYC).", "r²SCAN single point in our DFT code (212 atoms): 2,922 s on 16 vCPUs (Intel Xeon).", "r²SCAN single point in our DFT code (150 atoms): 284 s on 16 vCPUs (Intel Xeon)."]}